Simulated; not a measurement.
{"formula": "Ti6AuSb", "space_group": "Pm-3", "property": "Mössbauer parameters", "of": {"nucleus": "121Sb"}, "method": {"name": "r²SCAN", "program": "dft", "known_error": "In our tests its isomer shifts missed 16 measured ones by 0.5 mm/s on average, and its quadrupole couplings missed 83 measured ones of various elements, three of them Sb's, by 10% in the median."}, "notes": ["The parameters are for atoms at rest. Velocities are for the γ ray of 37.13 keV. The coupling is eQVzz, for the ground level's tabulated quadrupole moment Q of −543 mb (Stone, IAEA, INDC(NDS)-0833, 2021).", "The hyperfine field rests on the calculated magnetic order, leaves out its orbital and dipolar parts, and isn't given as a value. At Sb in Pd₂MnSb it was 15% too large (Phys. Rev. C 13, OSTI 7362589).", "The isomer shift is against InSb, from the density at the nucleus by a straight line that is fitted to the measured shifts of 16 sites. In our tests that line put InSb itself at +0.47 mm/s, and not at zero. How well it ranks similar crystals hasn't been tested.", "Spin–orbit coupling is left out, which can move the gradients at and beside Au and Sb. In our tests it moved some heavy elements' by next to nothing, and Bi's in Bi₂Se₃ by over half.", "The gradients are those of the magnetic state, whose order, uneven filling of the orbitals or slight distortion can give a site a gradient or an asymmetry that the structure's symmetry forbids."], "caution": "The crystal's structure or ground state is in some doubt; see the notes after the results.", "values": {"sites": {"Sb": {"isomer_shift_mm_per_s": 2.74, "quadrupole_coupling_mm_per_s": 0.05, "Vzz_1e21_V_per_m2": -0.116, "asymmetry": 0, "Vzz_axis": "along ⟨111⟩", "contact_hyperfine_field_T": null}}}, "structure": {"cell": {"a": 5.142}, "sites": [["Ti", "6f", 0.2431, 0, 0.5], ["Au", "1a", 0, 0, 0], ["Sb", "1b", 0.5, 0.5, 0.5]], "relaxed_in": "r²SCAN", "starting_structure": "a calculated one from the Open Quantum Materials Database"}, "ground_state": {"method": "r²SCAN", "program": "dft", "energy_above_hull_meV_per_atom": 1, "magnetic_order": "antiferromagnetic", "kind_of_order_is_decided_in_this_method": false}, "notes_on_the_results": {"notes": ["At Sb the calculation gives a contact hyperfine field of size 0.1 T.", "By Löwdin's projections, Sb's valence shell holds 1.50 s and 3.91 p electrons, of which the p orbital along the axis of Vzz holds 1.30 electrons, and the two across it 1.30 each on average. These counts move charge from anions to cations, so they compare only between sites with like neighbours, and to about 0.03 electron. In our tests an imbalance of under 0.2 electron followed the gradient poorly. In a few test crystals an s electron was worth about −19 mm/s of shift, and a p electron +1.", "The structure's symmetry would allow no gradient at Sb, but the magnetic order, or a distortion too slight to be shown, breaks that symmetry.", "The remaining notes are on the crystal's structure and ground state.", "The magnetic order is undecided, since the lowest states are too close to rank with confidence. Only some starts reach its moments, and DFT often gives such a metal moments that the real one lacks, so this one's may not be real."]}, "run_times": {"this_property": ["r²SCAN single point with electric field gradients, 2 runs (16 atoms, spin-polarised): 37 s (7×7×7 k-mesh) and 68 s (9×9×9 k-mesh) on 16 vCPUs (AMD EPYC).", "r²SCAN single point (16 atoms, 7×7×7 k-mesh, spin-polarised): 50 s on 16 vCPUs (AMD EPYC).", "Together these used 41 vCPU-minutes."]}}